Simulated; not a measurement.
{"formula": "K2PbHgBr6", "space_group": "R3", "property": "orbital make-up of the electronic states", "method": {"name": "r²SCAN+rVV10, with Löwdin's projections of the states", "program": "our DFT code", "known_error": "In our tests on 61 crystals, our DFT code and VASP agreed within 0.05 eV on a centre and 1 point on a share nine times in ten, but another choice of orbitals often changes a share by 10 to 60% of itself, and typically moves a centre by 0.1 eV, or by 0.3 for an early metal's d and 0.7 for a metal's p."}, "notes": ["Our DFT code projects the states on free atoms' orbitals, made orthogonal by Löwdin's method, and our own script averages over energy, so counts and shares are approximate.", "A shell's centre is the mean energy of the middle 80% of its filled states, over all its element's atoms, and its marks are the means around their 10% and 90% points. Its count includes its share of the bonds, so a formally empty shell has one too.", "Energies are from the valence-band top, and states are counted down to −17 eV. A shell may have gaps between its marks, so its centre is a mean and needn't be a level. Weight in a distant band can pull a mark far out, and the centre too.", "The shares of the highest filled and the lowest empty state are means over any states that are degenerate with them. Those within 0.3 eV can differ, since a flatter band nearby can outweigh that state.", "These states are calculated without spin–orbit coupling, which would split Br 4p, Hg 5d and Pb 6p.", "The remaining notes are on the crystal's structure and ground state.", "With spin–orbit coupling a gap in r²SCAN+rVV10 is usually too narrow, so it needn't be nearer the real one than the gap without."], "caution": "Some of these results are doubtful; see the notes after them.", "values": {"filled_shells": {"K 3p": {"electrons_per_atom": 6.0, "centre_eV": -12.56, "lower_mark_eV": -12.6, "upper_mark_eV": -12.5}, "Pb 6s": {"electrons_per_atom": 2.0, "centre_eV": -6.65, "lower_mark_eV": -8.2, "upper_mark_eV": -0.8}, "Pb 6p": {"electrons_per_atom": 1.4, "centre_eV": null, "lower_mark_eV": null, "upper_mark_eV": -1.6}, "Hg 5d": {"electrons_per_atom": 10.0, "centre_eV": -5.93, "lower_mark_eV": -6.2, "upper_mark_eV": -5.0}, "Br 4p": {"electrons_per_atom": 5.6, "centre_eV": -1.74, "lower_mark_eV": -3.5, "upper_mark_eV": -0.9}}, "shares_within_0.3_eV_of_the_valence_band_top_percent": {"Br 4p": 78, "Pb 6s": 15, "Hg 5d": 5, "Pb 6p": 1, "the rest": 2}, "shares_within_0.3_eV_of_the_conduction_band_bottom_percent": {"Br 4p": 27, "Pb 6p": 21, "the rest": 51}, "shares_of_the_highest_filled_state_percent": {"Br 4p": 78, "Pb 6s": 14, "Hg 5d": 6, "the rest": 1}, "shares_of_the_lowest_empty_state_percent": {"Pb 6p": 25, "Br 4p": 24, "the rest": 51}}, "structure": {"cell": {"a": 7.876, "c": 19.375}, "sites": [["K", "3a", 0, 0, 0], ["K", "3a", 0, 0, 0.4998], ["Pb", "3a", 0, 0, 0.2201], ["Hg", "3a", 0, 0, 0.7198], ["Br", "9b", 0.0023, 0.4017, 0.459], ["Br", "9b", 0.0779, 0.7219, 0.2965]], "relaxed_in": "r²SCAN+rVV10", "starting_structure": "a calculated one from the Alexandria database"}, "ground_state": {"method": "r²SCAN+rVV10", "program": "our DFT code", "energy_above_hull_meV_per_atom": 51, "magnetic_order": "none"}, "notes_on_the_results": {"notes": ["Part of Pb 6p lies far down, among the s bands, which pull its lower mark down to −14.1 eV, and can pull its centre too, which comes out at −4.15 eV, so neither is given as a value.", "The highest energy at which K 3p holds most of the states is −12.48 eV, and the next band begins 4.85 eV above that.", "The rest of the states lies in shells that aren't named, such as most elements' outer s, or in no orbital, as between the atoms. At the conduction-band bottom it is so large that the named shells are a poor description. Most metals' empty p shells aren't projected on, so their neighbours' counts and shares take in part of that weight.", "The remaining notes are on the crystal's structure and ground state.", "Spin–orbit coupling narrows the gap in r²SCAN+rVV10 little, if at all. In our tests on such compounds of Pb, Bi or Po, that gap was typically 20 to 30% narrower than HSE06's, which may itself be too wide."]}, "run_times": {"this_property": ["Our DFT code, r²SCAN+rVV10 single point with density of states (10 atoms, 4×4×4 k-mesh, 9×9×9 k-mesh for the density of states): 55 s on 16 vCPUs (Intel Xeon)."]}}